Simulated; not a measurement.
{"formula": "MgNi2Cu3", "space_group": "P6/mmm", "property": "relaxed structure and formation energy", "method": {"name": "r²SCAN", "program": "dft", "known_error": "On alloys and other crystals with few anions or none in our tests, it missed measured formation enthalpies by 0.05 eV per atom and volumes by 1.5% on average. Its competing phases and elements may have used any of our builds. Put on one zero, their energies agreed within 0.13 meV per atom in nine of ten, but about one magnetic run in fifty ended in another state."}, "notes": ["A learned potential took the relaxation's first steps, and DFT finished it. No distortion of lower symmetry was looked for, except any that an order of spins or orbitals brings, so the crystal may be unstable against one.", "The hull is built from a list of measured and predicted phases of these elements, in the same method. Most of those were relaxed by a learned potential and then loosely by DFT, which in a few left the potential's cell as it was.", "In our tests the cohesive energies of 22 transition metals missed by 0.4 eV per atom on average, and a compound carries its elements' errors in proportion.", "The states at the Fermi level are averaged over about 0.1 eV.", "The formation energy is relative to hcp Mg, ferromagnetic fcc Ni and fcc Cu.", "Our list of phases has no other structure of this formula, so none was compared."], "values": {"formation_energy_eV_per_atom": 0.012, "energy_above_hull_meV_per_atom": 96, "cohesive_energy_eV_per_atom": 3.77, "band_gap_eV": 0.0, "states_at_fermi_level_per_eV_per_atom": 0.44, "unenhanced_sommerfeld_coefficient_mJ_per_K2_per_mol_of_atoms": 1.03, "density_g_per_cm3": 7.08, "volume_Å3_per_atom": 12.99, "magnetic_order": "none", "dimensions_of_bonding": 3, "is_polar": false, "nearest_neighbours_Å": {"Cu–Cu": 2.37, "Ni–Cu": 2.43, "Mg–Ni": 2.73}, "neighbours": {"Mg": "6 Ni at 2.73 Å and 12 Cu at 3.10 Å", "Ni": "6 Cu at 2.43 Å, 3 Mg at 2.73 Å and 3 Ni at 2.73 Å", "Cu": "4 Cu at 2.37 Å, 4 Ni at 2.43 Å and 4 Mg at 3.10 Å"}, "lowest_mixture_of_other_formulas": [{"formula": "MgNi2", "space_group": "P6_3/mmc", "share_of_atoms": 0.5, "formation_energy_eV_per_atom": -0.167, "structure_is_from": "the Materials Project"}, {"formula": "Cu", "share_of_atoms": 0.5}], "energy_above_that_mixture_meV_per_atom": 96}, "structure": {"cell": {"a": 4.734, "c": 4.016}, "sites": [["Mg", "1a", 0, 0, 0], ["Ni", "2c", "1/3", "2/3", 0], ["Cu", "3g", 0.5, 0, 0.5]], "relaxed_in": "r²SCAN", "before_relaxation": {"source": "a calculated one from the Alexandria database", "space_group": "P6/mmm", "cell": {"a": 4.789, "c": 4.071}, "sites": [["Mg", "1a", 0, 0, 0], ["Ni", "2c", "1/3", "2/3", 0], ["Cu", "3g", 0.5, 0, 0.5]]}}, "notes_on_the_results": {"notes": ["No lower state came from starting with parallel or opposed spins."]}, "run_times": {"relaxation_and_ground_state": ["The learned potential PET-OMat, first guess at the structure, which DFT may not use (6 atoms): 11 s on 4 vCPUs (AMD EPYC).", "r²SCAN single point, 11 runs: from 6 s (6 atoms, 640 k-points, light settings) to 14 s (12 atoms, 320 k-points, spin-polarised, light settings) on 4 vCPUs, summing to 1.8 min.", "r²SCAN single point, 2 runs (12 atoms, spin-polarised, light settings): 13 s (288 k-points) and 13 s (384 k-points) on 16 vCPUs (AMD EPYC).", "r²SCAN relaxation (6 atoms, 576 k-points, 6 steps): 8 s on 4 vCPUs (Intel Xeon).", "r²SCAN relaxation (6 atoms, 1,452 k-points, 4 steps): 6 s on 16 vCPUs (AMD EPYC).", "r²SCAN single point with band energies (6 atoms, 810 k-points, bands at 224 k-points): 15 s on 4 vCPUs (Intel Xeon).", "Together these used 18 vCPU-minutes."]}}